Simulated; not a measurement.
{"conductor": "CoSi2 (fluorite)", "boundary": "Σ11 (113)[1-10] symmetric tilt boundary", "disorientation_deg": 50.5, "guest": "C in place of Si", "series": ["The resistance that guests add to the Σ11 (113)[1-10] symmetric tilt boundary of CoSi2 (fluorite)", "The resistance that C adds to conductors' grain boundaries"], "method": "Landauer transmission at zero bias between two semi-infinite perfect crystals, from plane-wave PAW DFT in our DFT code, in r²SCAN, PBEsol and LAK (the meta-GGA of Lebeda, Aschebrock and Kümmel), all on one structure. The junction's potential comes from a slab of 181 atoms, with about 15 Å or more of each crystal, k-points that span 38 Å or more, a Gaussian smearing of 0.1 eV and no search for lower electronic states. The program then solved that slab again with Fermi–Dirac occupations at 300 K, on k-points that it chose for an error of 1% in the resistance (224 inequivalent ones in r²SCAN, where the table of runs counts the first run's). Each crystal's potential comes from a bulk run of its own. The plane waves fade out smoothly around 510 eV in r²SCAN, 390 eV in PBEsol and 570 eV in LAK. The conductance per area, G, is averaged over the electrons' energies at 300 K, with the atoms at rest, and is summed over 395 inequivalent k-points in r²SCAN, which the program refined. With G₁ and G₂ the perfect crystals' ballistic conductances, the specific resistance is 1/G − (1/G₁ + 1/G₂)/2, a formula that takes the arriving electrons' directions to be randomised. 1 fΩ m² is 10⁻¹⁵ Ω m². Those sizes and methods are of the cell with 2.13 guests per nm². The clean boundary has the same cutoffs, in its own repeat.", "structure_found_by": "The clean boundary is flat, ordered and at 0 K. 2,272 trials on interatomic potentials, ranked by the learned potential PET-MAD, proposed its forms, at the crystal's own composition. r²SCAN relaxed the best in a periodic bicrystal, whose boundaries are about 12 Å apart, and this is the lowest that ended soundly, or the simplest that ties with it. It was then set between two perfect crystals at r²SCAN's lattice, which were held at the offset of that bicrystal's grains, and r²SCAN relaxed the 18 Å between them again, in a slab with about 7 Å or more of each. At 1.07 guests per nm², a learned potential proposed the guest's sites, r²SCAN relaxed 10 of them, and the lowest sound one was taken. Each denser cell starts from that site in a smaller repeat, with no new search, so it needn't be the lowest form at its coverage, and whether it would form wasn't calculated. Every cell was relaxed as a bicrystal with guests at one of its two boundaries, whose grains could part and slide, and then between perfect crystals as the clean one was. The guests are an ordered array, and not a random one. The dilute guest had no moment over 0.1 μB, so no cell has spin.", "tests": "On 15 ordered grain boundaries in 11 conductors, 25 Å of each crystal in the slab changed the resistance by at most 0.5%. Relaxing a region about 10 Å thicker around each of those boundaries changed its resistance by at most 2%. As a second code, SIESTA with TBtrans repeated 200 of our smaller ordered boundaries in PBEsol, on the same structures and by the same formula. Of those, 95 had a guest, and 183 were drawn at random. It gave no result on 2 more. Our DFT code's whole resistance differed from SIESTA's by a median 1.3%, and by at most 20%. In seven null tests, in which the guest was the host's own atom in a shaken supercell, the resistance came within 1.5% of the clean boundary's, and our margin for a real change is twice that. Without the refined run, what the guests add in the main method moved by a median 0.2% of the clean boundary's resistance, and by at most 3%, in 51 cells of 19 cases. A null test at copper's coherent twin was then 3.6% off, so without that run the margin is 7% at a boundary that reflects under a tenth.", "lab_check": "We found no usable measurement of what a known amount of an impurity adds to a boundary's resistance. On elemental metals' clean boundaries this method missed its lab check, as in earlier studies, since real polycrystals resisted up to several times as much.", "the_dilute_site": {"about": "In r²SCAN, PBEsol and RPBE, on r²SCAN's structures, scaled to each method's lattice, at a fixed length and at 0 K. A negative energy favours the boundary over the guest's lowest such site in the bulk. In 20 tests, twice the area moved such an energy by about 0.04 eV on average (3 to 6% of the mean size), and by 0.2 eV at most. The lab check above isn't of these energies.", "sort": "in place of Si", "distance_from_the_boundary's_plane_A": 1.03, "segregation_energy_eV": {"r²SCAN": -1.4, "PBEsol": -1.26, "RPBE": -1.18}}, "by_coverage": [{"guests_per_nm2": 1.07, "guests'_spacing_along_their_rows_and_between_those_A": [8.4, 11.1], "results": {"r²SCAN": {"specific_resistance_fOhm_m2": 2.04, "conductance_per_fOhm_m2": 0.3037, "perfect_crystal's_ballistic_conductance_per_fOhm_m2": 0.801, "percent_of_channels_reflected": 62.1, "program's_estimate_of_the_k_sum's_error_in_the_conductance_percent": 0.5}, "PBEsol": {"specific_resistance_fOhm_m2": 1.93, "conductance_per_fOhm_m2": 0.3159, "perfect_crystal's_ballistic_conductance_per_fOhm_m2": 0.81, "percent_of_channels_reflected": 61.0, "program's_estimate_of_the_k_sum's_error_in_the_conductance_percent": 0.5}, "LAK": {"specific_resistance_fOhm_m2": 2.13, "conductance_per_fOhm_m2": 0.295, "perfect_crystal's_ballistic_conductance_per_fOhm_m2": 0.794, "percent_of_channels_reflected": 62.8, "program's_estimate_of_the_k_sum's_error_in_the_conductance_percent": 0.5}}, "clean_boundary's_specific_resistance_fOhm_m2": {"r²SCAN": 1.96, "PBEsol": 1.85, "LAK": 2.05}, "added_resistance_fOhm_m2": {"r²SCAN": 0.08, "PBEsol": 0.08, "LAK": 0.08}, "added_as_percent_of_the_clean": {"r²SCAN": 4, "PBEsol": 4, "LAK": 4}, "agreement": "All 3 methods with a value have it raise the resistance, by 4%.", "in_r²SCAN": {"guest's_neighbours_within_1.25_times_its_shortest_bonds_A": {"Si": [1.88, 2.0, 2.08], "Co": [2.13, 2.24, 2.3]}, "widening_over_the_clean_boundary_A": -0.06, "grains'_slide_from_the_start_A": 0.01, "largest_change_in_a_distance_under_3.5_A_from_the_start_A": 0.02, "guest's_Bader_charge_e": "left out, as the program doubted its basins"}}, {"guests_per_nm2": 2.13, "guests'_spacing_along_their_rows_and_between_those_A": [6.5, 7.2], "results": {"r²SCAN": {"specific_resistance_fOhm_m2": 2.11, "conductance_per_fOhm_m2": 0.2984, "perfect_crystal's_ballistic_conductance_per_fOhm_m2": 0.803, "percent_of_channels_reflected": 62.8, "program's_estimate_of_the_k_sum's_error_in_the_conductance_percent": 0.6}, "PBEsol": {"specific_resistance_fOhm_m2": 2.01, "conductance_per_fOhm_m2": 0.3081, "perfect_crystal's_ballistic_conductance_per_fOhm_m2": 0.809, "percent_of_channels_reflected": 61.9, "program's_estimate_of_the_k_sum's_error_in_the_conductance_percent": 0.6}, "LAK": {"specific_resistance_fOhm_m2": 2.18, "conductance_per_fOhm_m2": 0.2911, "perfect_crystal's_ballistic_conductance_per_fOhm_m2": 0.796, "percent_of_channels_reflected": 63.4, "program's_estimate_of_the_k_sum's_error_in_the_conductance_percent": 0.6}}, "clean_boundary's_specific_resistance_fOhm_m2": {"r²SCAN": 1.96, "PBEsol": 1.85, "LAK": 2.05}, "added_resistance_fOhm_m2": {"r²SCAN": 0.14, "PBEsol": 0.16, "LAK": 0.13}, "added_as_percent_of_the_clean": {"r²SCAN": 7, "PBEsol": 9, "LAK": 6}, "agreement": "All 3 methods with a value have it raise the resistance, by 6% to 9%.", "in_r²SCAN": {"guest's_neighbours_within_1.25_times_its_shortest_bonds_A": {"Si": [1.89, 2.0, 2.15], "Co": [2.12, 2.17, 2.39]}, "widening_over_the_clean_boundary_A": -0.13, "grains'_slide_from_the_start_A": 0.03, "largest_change_in_a_distance_under_3.5_A_from_the_start_A": 0.18, "guest's_Bader_charge_e": "left out, as the program doubted its basins"}}], "the_boundary": {"about": "In r²SCAN, for the clean boundary in the periodic bicrystal. A bond joins unlike atoms within 2.88 Å. An atom is disturbed if its neighbours lie, as a root mean square, over a tenth of the shortest bond from their places in either grain.", "lattice_constants_A": [5.316, 5.316, 5.316], "energy_J_m2": 1.024, "excess_volume_A3_per_A2": 0.06, "repeat's_area_A2": 46.9, "the_boundary's_plane_is": "no mirror or glide plane", "disturbed_atoms_per_nm2": 44.8, "net_bonds_missing_per_nm2": -2.1, "shortest_distances_A": {"bicrystal": {"Co–Co": 2.54, "Co–Si": 2.19, "Si–Si": 2.24}, "bulk": {"Co–Co": 3.76, "Co–Si": 2.3, "Si–Si": 2.66}}}, "structure_at_2.13_guests_per_nm2": {"guest's_place_among_the_atoms_between_counted_from_0": 32, "repeat_in_the_plane_A": [[7.5173, 0.0, 0.0], [1.8793, 6.233, 0.0]], "lower_crystal": {"fills_the_heights_below_A": 2.798, "vectors_A": [[-3.7587, 0.0, 0.0], [1.8793, -6.233, 0.0], [1.8793, -2.8332, 1.6027]], "atoms_A": [["Co", 1.88, 0.643, 0.394], ["Si", 1.88, 1.777, 2.398], ["Si", 1.88, 4.043, 6.404]]}, "atoms_between_A": [["Si", 3.76, 3.472, 3.2], ["Si", 7.517, 3.477, 3.207], ["Co", 7.514, 1.206, 3.597], ["Co", 3.763, 1.202, 3.595], ["Si", 5.643, 5.171, 4.003], ["Si", 1.876, 5.173, 4.005], ["Si", 5.64, 0.642, 4.804], ["Si", 1.879, 0.626, 4.771], ["Co", 3.764, 4.602, 5.21], ["Co", 7.515, 4.611, 5.231], ["Si", 7.499, 2.337, 5.596], ["Si", 3.776, 2.335, 5.591], ["Si", 1.884, 4.056, 6.418], ["Si", 5.637, 4.042, 6.425], ["Co", 1.886, 1.758, 6.75], ["Co", 5.629, 1.753, 6.832], ["Si", 3.767, 5.731, 7.201], ["Si", 7.519, 5.722, 7.246], ["Si", 7.541, 1.202, 7.974], ["Si", 3.732, 1.159, 7.978], ["Co", 1.915, 5.202, 8.47], ["Co", 5.618, 5.141, 8.518], ["Si", 1.846, 2.911, 8.679], ["Si", 5.636, 2.875, 8.769], ["Si", 3.822, 4.475, 9.651], ["Si", 7.468, 4.661, 9.675], ["Co", 7.6, 2.366, 10.032], ["Co", 3.515, 2.185, 10.06], ["Si", 0.194, 0.132, 10.451], ["Si", 5.522, 6.164, 10.585], ["Co", 1.879, 4.13, 10.767], ["Si", 5.603, 1.656, 10.868], ["C", 1.874, 1.089, 10.971], ["Co", 7.595, 5.73, 11.95], ["Co", 3.771, 5.502, 12.054], ["Si", 3.714, 3.255, 12.053], ["Si", 7.618, 3.389, 12.052], ["Si", 1.868, 1.598, 12.788], ["Si", 5.642, 1.567, 13.096], ["Si", 5.629, 6.085, 13.406], ["Si", 1.914, 6.141, 13.482], ["Co", 7.56, 2.231, 13.964], ["Co", 3.704, 2.138, 13.983], ["Si", 3.761, 4.466, 14.267], ["Si", 7.522, 4.531, 14.271], ["Si", 1.886, 2.773, 15.225], ["Si", 5.629, 2.78, 15.227], ["Co", 5.639, 5.044, 15.45], ["Co", 1.883, 5.062, 15.472], ["Si", 7.53, 1.084, 15.973], ["Si", 3.747, 1.059, 15.998], ["Si", 7.514, 5.61, 16.728], ["Si", 3.767, 5.607, 16.726], ["Co", 5.64, 1.637, 17.177], ["Co", 1.88, 1.635, 17.204], ["Si", 1.882, 3.927, 17.524], ["Si", 5.641, 3.931, 17.53], ["Si", 7.514, 2.219, 18.37], ["Si", 3.764, 2.219, 18.369], ["Co", 3.762, 4.485, 18.737], ["Co", 7.519, 4.487, 18.738], ["Si", 5.641, 0.513, 19.175], ["Si", 1.88, 0.508, 19.187], ["Si", 5.64, 5.052, 19.953], ["Si", 1.882, 5.052, 19.95], ["Co", 7.518, 1.085, 20.37], ["Co", 3.762, 1.085, 20.368], ["Si", 3.761, 3.356, 20.759], ["Si", 7.519, 3.357, 20.758]], "upper_crystal": {"fills_the_heights_above_A": 21.164, "vectors_A": [[3.7587, 0.0, 0.0], [-1.8793, 6.233, 0.0], [-1.8793, 2.8332, 1.6027]], "atoms_A": [["Co", 7.52, 5.625, 12.349], ["Si", 7.52, 4.492, 14.352], ["Si", 7.52, 2.225, 18.359]]}}, "run_times": ["r²SCAN relaxation between two leads, in our DFT code, 3 runs (121 to 242 atoms): 16 to 23 s each on one H200.", "r²SCAN relaxation of a bicrystal and its third vector, in our DFT code, 4 runs (90 to 180 atoms): 11 to 15 s each on one H200.", "r²SCAN transmission in our DFT code, 3 runs (181 to 362 atoms): 444 to 2,744 s each on one H200.", "PBEsol transmission in our DFT code, 3 runs (181 to 362 atoms): 323 to 2,237 s each on one H200.", "LAK transmission in our DFT code, 3 runs (181 to 362 atoms): 552 to 3,946 s each on one H200."]}